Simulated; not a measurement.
{"formula": "CsPuBr5", "space_group": "P-1", "property": "electric field gradients and quadrupole couplings", "method": {"name": "r²SCAN+rVV10", "program": "dft", "known_error": "In our tests on 74 crystals, none a known magnet or with a U, 83 quadrupole couplings lay typically 10% from the measured ones, but small ones can be far off, and in four salts with nearly degenerate d orbitals Fe's Mössbauer splittings were mostly 1.6 to 3 times too large."}, "notes": ["The gradients are for atoms at rest. Vzz is the tensor's principal value of largest size. A coupling is the size of eQVzz/h, for the isotope's tabulated quadrupole moment Q (Stone, IAEA, INDC(NDS)-0833, 2021). A site's number counts its element's sites in the structure's order.", "Spin–orbit coupling is left out, which can move the gradients at and beside Pu. In our tests it moved some heavy elements' by next to nothing, and Bi's in Bi₂Se₃ by over half.", "The gradients are those of the magnetic state, whose order, uneven filling of the orbitals or slight distortion can give a site a gradient or an asymmetry that the structure's symmetry forbids. Where it makes a site's atoms differ, the largest is given. An NQR line leaves out the hyperfine field of that order, which would split it.", "The remaining notes are on the crystal's structure and ground state.", "A partly filled 5f shell has several states in r²SCAN, and a calculation can end in one that is up to 0.1 eV per atom above the lowest, with another gap and another ranking of the magnetic orders. An order of the 5f electrons can distort a crystal far more here than it really does: in our tests it strained a cubic one by 3.5%.", "r²SCAN puts the filled 5f levels of plutonium too high and the empty ones too low, so the real gap may be much wider than r²SCAN's, as it was by 1.5 to 2 eV in our tests of three dioxides.", "r²SCAN+rVV10 can choose the wrong magnetic order, or give one to a crystal that really has none."], "caution": "Some of these results are doubtful; see the notes after them.", "structure": {"cell": {"a": 6.689, "b": 7.815, "c": 10.456, "alpha": 78.31, "beta": 79.74, "gamma": 71.55}, "sites": [["Cs", "2i", 0.2498, 0.4978, 0.75], ["Pu", "1a", 0, 0, 0], ["Pu", "1f", 0.5, 0, 0.5], ["Br", "2i", 0.2335, 0.1755, 0.0796], ["Br", "2i", 0.2495, 0.3399, 0.4157], ["Br", "2i", 0.2518, 0.9924, 0.7506], ["Br", "2i", 0.2528, 0.6611, 0.0836], ["Br", "2i", 0.2631, 0.8255, 0.4228]], "relaxed_in": "r²SCAN+rVV10", "starting_structure": "a calculated one from the Alexandria database"}, "values": {"sites": {"Cs": {"Vzz_1e21_V_per_m2": 2.59, "asymmetry": 0.17, "isotope": "133Cs", "quadrupole_coupling_size_MHz": 0.215, "highest_NQR_line_MHz": 0.046}, "Pu1": {"Vzz_1e21_V_per_m2": null}, "Pu2": {"Vzz_1e21_V_per_m2": null}, "Br1": {"Vzz_1e21_V_per_m2": 13.0, "asymmetry": 0.25, "Vzz_axis": "towards a neighbouring Pu", "isotope": "79Br", "quadrupole_coupling_size_MHz": 97.3, "highest_NQR_line_MHz": 49.1}, "Br2": {"Vzz_1e21_V_per_m2": 13.4, "asymmetry": 0.2, "Vzz_axis": "towards a neighbouring Pu", "isotope": "79Br", "quadrupole_coupling_size_MHz": 100, "highest_NQR_line_MHz": 50.4}, "Br3": {"Vzz_1e21_V_per_m2": 17.6, "asymmetry": 0.56, "Vzz_axis": "towards a neighbouring Pu", "isotope": "79Br", "quadrupole_coupling_size_MHz": 131, "highest_NQR_line_MHz": 69.0}, "Br4": {"Vzz_1e21_V_per_m2": 13.3, "asymmetry": 0.18, "Vzz_axis": "towards a neighbouring Pu", "isotope": "79Br", "quadrupole_coupling_size_MHz": 99.2, "highest_NQR_line_MHz": 49.9}, "Br5": {"Vzz_1e21_V_per_m2": 13.1, "asymmetry": 0.25, "Vzz_axis": "towards a neighbouring Pu", "isotope": "79Br", "quadrupole_coupling_size_MHz": 97.9, "highest_NQR_line_MHz": 49.5}}}, "ground_state": {"method": "r²SCAN+rVV10", "program": "dft", "energy_above_hull_meV_per_atom": 38, "magnetic_order": "ferromagnetic", "kind_of_order_is_decided_in_this_method": false}, "notes_on_the_results": {"notes": ["In 10²¹ V/m², Vzz comes out as −34.4 (asymmetry 0.90) at Pu1 and −34.5 (asymmetry 0.88) at Pu2. That isn't given as a value, since the f shell may be partly filled, and this calculation can't be relied on for which of its orbitals are filled.", "By Löwdin's projections, Br2's p orbital along the axis of Vzz holds 1.66 electrons, and the two across it 1.80 each on average; Br3's p orbital along the axis of Vzz holds 1.65 electrons, and the two across it 1.80 each on average; Br4's p orbital along the axis of Vzz holds 1.66 electrons, and the two across it 1.80 each on average. These counts move charge from anions to cations, so they compare only between sites with like neighbours, and to about 0.03 electron. In our tests an imbalance of under 0.2 electron followed the gradient poorly.", "Where the asymmetry is near 1, Vzz's sign and axis say little.", "The remaining notes are on the crystal's structure and ground state.", "The crystal's relaxation began in space group C2/c with 14 atoms in the primitive cell, and didn't keep that symmetry.", "The ground state's moments on plutonium are the spins alone, without the orbital moments that spin–orbit coupling brings. The real moments on plutonium, and their order, may be quite different, or they may vanish.", "The magnetic order is undecided, since an order that lay near or below parallel spins in rougher runs has no final run on this structure."]}, "run_times": {"this_property": ["r²SCAN+rVV10 single point with electric field gradients (28 atoms, 60 k-points, spin-polarised): 17 min on 32 vCPUs (Intel Xeon).", "r²SCAN+rVV10 single point (28 atoms, 60 k-points, spin-polarised): 15 min on 32 vCPUs (Intel Xeon).", "Together these used 17 vCPU-hours."]}}